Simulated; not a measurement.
{"material": "amorphous SiO₂/largely crystalline HfO₂ with an oxide layer of 50% La and 50% Pm", "family": "dipole layers between amorphous silica and largely crystalline hafnia", "design": {"dopant": "La", "codopant": "Pm", "share": 50}, "added_cations_1e14_per_cm2": {"La": 3.63, "Pm": 3.63}, "method": "Learned potentials made this structure. NEP89 quenched the two films, and PET-MAD relaxed them, and then, with every mass set to 25 u, melted the middle of the stack at 5000 K, held it at 3200 K for 4.5 ps, cooled it to 1400 K in 9 ps and then to 100 K, and relaxed it. r²SCAN in our DFT code at 500 eV (PAW, Γ point, dipole correction) then relaxed it for up to 12 steps, towards 0.12 eV/Å. Atoms tagged 0 stayed where the potentials put them, and those tagged 2 moved as one body. The undoped stacks' and crystalline oxides' values were calculated beforehand in our DFT code, with the same PAW files. A threshold shift is the vacuum step of a blank, which is the same stack with a layer of HfO₂, less this stack's. The learned potential is poor for open 4f shells, so it melted La in place of Pm, and only the DFT relaxation tells the two apart. There Pm is trivalent, with its 4f electrons held in the core, so their levels are left out of the gap.", "check_against_measurements": "This method missed its check: for six elements, differences between mean shifts were 0.32 V off, where 0.25 was allowed and predicting no change gives 0.44. That supports a large change's direction, and not its size. The other quantities are unchecked. No measured shift was compared for Pm.", "limits": "There is no silicon channel, gate metal or fixed charge, and the layer was put at the interface by hand. The potentials have no explicit long-range electrostatics. PET-MAD's energies favour large dipoles more than r²SCAN's do, so it probably exaggerates differences between layers. The slab's free faces can set its gap. The melt's height is fixed by an assumed volume for each oxide, which the added thickness mostly repeats.", "note": "This is one small glass. Its step scatters from glass to glass by 0.6 to 1.2 V, depending on the layer, so only the mean of many is a prediction. A state's shares are as our DFT code divides it among the atoms, and another division would give other shares.", "caution": "Some of these results are doubtful; see the notes after them.", "zero_of_the_shifts": "The blank only adds HfO₂ to HfO₂, which should shift nothing, yet its vacuum step lies 0.26 ± 0.05 V from that of the stack with no layer, for an unknown cause. So the zero of these shifts is unsure by about that much, and those from the blank were mostly more negative than the measured ones.", "threshold_shift_of_all_cells_V": {"mean": -0.675, "standard_error": 0.064, "cells": 128, "mean_from_the_stack_with_no_layer": -0.411}, "r2SCAN": {"vacuum_step_hafnia_less_silica_eV": -0.457, "slab_gap_eV": 4.126, "highest_filled_state_shares": {"O": 0.96, "Si": 0.0, "Hf": 0.04, "La": 0.0, "Pm": 0.0}, "lowest_empty_state_shares": {"O": 0.63, "Si": 0.07, "Hf": 0.07, "La": 0.16, "Pm": 0.07}, "threshold_shift_V": -0.772, "largest_force_left_eV_per_angstrom": 0.103, "dopants": {"La": {"effective_coordination_number": 5.23, "oxygen_bond_angstrom": 2.398, "share_of_its_oxygens_on_Si": 0.22, "share_of_its_oxygens_on_Hf": 0.83}, "Pm": {"effective_coordination_number": 5.53, "oxygen_bond_angstrom": 2.381, "share_of_its_oxygens_on_Si": 0.32, "share_of_its_oxygens_on_Hf": 0.82}}, "Si_O_Si_bridges": 44, "oxygens_on_one_Si": 9, "O_O_bonds": 0}, "structure_from_the_learned_potentials": {"cell_angstrom": [10.5, 10.5, 30.0], "elements": "O Si O O Si Si O O O O O Si O Si O Si O O Si O O O O Si Si O Si O Si O Si O O O Si Si O O Si O O O Si O Si O Si Si Si O O O Si Si O O O Si O O O O O O O Si O O O O O O O O O Hf Hf O O O O O O O O Hf O O O O O O O Hf O O O O O O Hf Hf O O O O Hf O Hf Hf O O O Hf Hf O O O O Hf O O O Hf O Hf O O O Hf Hf Hf O Hf O Hf O Hf Hf Hf Hf O O Hf O O La La O Pm O O O Pm O O Pm Pm O La La O O O", "tags": "10000011001001100010110110111100101010111001000100110000111000100000101021221112222212211222121221111221111112211112122111212222222222111122111111111111111111111111", "positions_angstrom": [[8.373, 9.322, 9.864], [5.124, 1.172, 6.457], [5.323, 3.706, 8.795], [8.865, 1.651, 6.16], [7.66, 2.62, 6.679], [10.136, 1.412, 7.13], [10.121, 2.138, 12.891], [7.889, 1.007, 12.459], [8.237, 4.099, 6.426], [4.528, 6.225, 8.801], [1.591, 5.172, 11.883], [8.641, 9.618, 8.287], [7.549, 8.554, 5.435], [3.335, 1.104, 12.488], [3.57, 0.576, 10.816], [0.167, 6.698, 8.821], [8.772, 8.165, 7.585], [3.753, 8.69, 9.262], [2.906, 10.057, 9.696], [9.89, 0.076, 8.008], [9.092, 3.996, 10.266], [7.375, 3.881, 13.116], [0.75, 8.021, 8.025], [0.518, 6.411, 11.875], [1.172, 9.42, 11.977], [2.434, 0.303, 8.32], [7.226, 8.653, 10.839], [9.743, 5.996, 12.743], [2.177, 3.815, 11.149], [3.368, 4.317, 10.203], [5.025, 7.752, 8.845], [9.002, 6.321, 5.616], [6.295, 1.93, 10.524], [10.246, 2.674, 8.158], [9.498, 0.993, 11.952], [6.013, 2.256, 8.992], [1.105, 7.849, 12.482], [3.163, 4.462, 7.397], [10.059, 2.84, 9.77], [2.706, 2.682, 12.235], [7.779, 7.772, 12.04], [3.552, 1.296, 6.076], [1.809, 5.321, 7.095], [2.223, 10.352, 12.786], [9.44, 5.14, 6.644], [1.423, 5.681, 8.648], [2.34, 0.419, 6.711], [1.557, 2.863, 18.056], [8.935, 7.883, 5.976], [7.305, 10.165, 7.562], [1.557, 9.47, 10.415], [10.157, 10.021, 12.252], [4.047, 4.688, 8.789], [1.264, 8.144, 6.475], [5.156, 1.198, 8.095], [0.493, 4.634, 6.375], [6.253, 7.702, 9.918], [6.39, 0.894, 11.748], [9.596, 1.391, 10.403], [9.471, 5.82, 8.122], [0.996, 1.225, 6.305], [10.416, 8.448, 5.572], [5.133, 1.279, 12.734], [2.024, 6.709, 6.229], [6.22, 2.295, 5.967], [6.49, 9.203, 6.514], [7.465, 2.416, 8.283], [5.609, 8.139, 7.369], [10.417, 6.851, 10.398], [2.268, 9.375, 6.188], [1.074, 3.08, 10.278], [5.518, 10.246, 5.779], [4.362, 5.074, 24.515], [5.672, 6.476, 18.715], [6.846, 10.323, 22.747], [8.321, 3.323, 24.134], [6.86, 4.726, 19.231], [8.582, 8.382, 20.03], [1.922, 4.062, 16.997], [1.596, 3.32, 22.748], [4.364, 8.572, 24.512], [6.843, 3.324, 22.752], [9.568, 3.332, 22.547], [4.364, 1.573, 24.512], [0.202, 5.071, 20.891], [5.731, 5.074, 23.042], [4.321, 10.325, 22.555], [8.454, 10.277, 17.146], [3.467, 0.174, 19.434], [1.596, 6.82, 22.751], [1.922, 1.568, 24.562], [9.616, 1.575, 24.501], [8.181, 7.142, 16.217], [0.483, 5.07, 23.034], [0.369, 6.967, 18.408], [7.176, 8.574, 24.563], [1.921, 5.068, 24.564], [7.99, 3.176, 19.913], [10.0, 1.458, 15.45], [7.419, 0.344, 19.86], [10.391, 0.123, 16.866], [0.486, 8.569, 23.031], [4.318, 6.825, 22.556], [5.642, 10.008, 18.145], [2.93, 7.975, 19.866], [5.623, 5.001, 20.953], [5.085, 2.433, 14.74], [10.465, 10.454, 18.976], [9.191, 10.253, 20.475], [0.486, 1.569, 23.031], [7.177, 1.572, 24.562], [3.252, 7.253, 16.556], [7.036, 2.0, 15.224], [9.851, 3.286, 20.402], [4.421, 6.781, 20.358], [1.922, 8.571, 24.562], [1.641, 1.525, 17.075], [6.845, 6.823, 22.752], [1.599, 10.32, 22.746], [1.842, 9.576, 19.666], [0.354, 6.457, 15.506], [5.598, 8.528, 20.883], [9.614, 5.075, 24.508], [4.082, 3.418, 20.356], [9.616, 8.571, 24.503], [8.322, 6.821, 24.135], [4.316, 3.328, 22.557], [9.569, 6.824, 22.546], [7.174, 5.073, 24.565], [3.067, 3.319, 24.141], [8.322, 10.321, 24.132], [5.733, 1.572, 23.04], [9.572, 10.324, 22.546], [3.068, 10.319, 24.138], [4.845, 1.732, 16.553], [1.345, 7.594, 16.749], [5.312, 1.73, 20.934], [9.982, 6.894, 20.225], [3.068, 6.819, 24.141], [5.734, 8.573, 23.04], [5.357, 10.389, 20.173], [7.376, 4.141, 17.374], [0.429, 8.684, 20.931], [8.576, 2.718, 14.192], [1.761, 9.414, 17.681], [8.525, 5.89, 19.246], [9.294, 7.779, 14.371], [9.469, 5.183, 16.975], [5.247, 3.464, 18.758], [7.835, 5.303, 11.503], [9.758, 4.0, 15.023], [0.318, 9.084, 15.663], [2.433, 2.729, 19.397], [1.353, 2.835, 14.846], [6.244, 9.867, 11.306], [3.342, 1.397, 14.235], [4.081, 5.166, 17.12], [7.04, 1.72, 17.662], [0.004, 1.51, 20.969], [7.36, 8.28, 18.041], [3.727, 10.35, 16.923], [10.482, 3.145, 18.456], [3.348, 5.217, 19.743], [4.278, 4.129, 15.056]]}, "structure_after_r2SCAN": {"cell_angstrom": [10.5, 10.5, 30.0], "elements": "O Si O O Si Si O O O O O Si O Si O Si O O Si O O O O Si Si O Si O Si O Si O O O Si Si O O Si O O O Si O Si O Si Si Si O O O Si Si O O O Si O O O O O O O Si O O O O O O O O O Hf Hf O O O O O O O O Hf O O O O O O O Hf O O O O O O Hf Hf O O O O Hf O Hf Hf O O O Hf Hf O O O O Hf O O O Hf O Hf O O O Hf Hf Hf O Hf O Hf O Hf Hf Hf Hf O O Hf O O La La O Pm O O O Pm O O Pm Pm O La La O O O", "tags": "10000011001001100010110110111100101010111001000100110000111000100000101021221112222212211222121221111221111112211112122111212222222222111122111111111111111111111111", "positions_angstrom": [[8.347, 9.343, 9.863], [5.124, 1.172, 6.457], [5.323, 3.706, 8.795], [8.865, 1.651, 6.16], [7.66, 2.62, 6.679], [10.136, 1.412, 7.13], [10.044, 2.243, 12.783], [7.826, 1.019, 12.45], [8.237, 4.099, 6.426], [4.528, 6.225, 8.801], [1.583, 5.234, 11.866], [8.641, 9.618, 8.287], [7.549, 8.554, 5.435], [3.248, 1.134, 12.473], [3.52, 0.581, 10.807], [0.167, 6.698, 8.821], [8.772, 8.165, 7.585], [3.753, 8.69, 9.262], [2.883, 10.047, 9.698], [9.89, 0.076, 8.008], [8.984, 4.04, 10.191], [7.246, 3.919, 12.973], [0.75, 8.021, 8.025], [0.475, 6.438, 11.868], [1.105, 9.444, 11.954], [2.434, 0.303, 8.32], [7.194, 8.67, 10.816], [9.68, 5.981, 12.677], [2.126, 3.86, 11.129], [3.34, 4.318, 10.185], [5.025, 7.752, 8.845], [9.002, 6.321, 5.616], [6.254, 1.892, 10.513], [10.246, 2.674, 8.158], [9.434, 1.049, 11.907], [6.013, 2.256, 8.992], [1.018, 7.885, 12.481], [3.163, 4.462, 7.397], [9.98, 2.89, 9.754], [2.642, 2.711, 12.186], [7.733, 7.758, 11.997], [3.552, 1.296, 6.076], [1.809, 5.321, 7.095], [2.157, 10.367, 12.764], [9.44, 5.14, 6.644], [1.423, 5.681, 8.648], [2.34, 0.419, 6.711], [1.248, 3.01, 17.847], [8.935, 7.883, 5.976], [7.305, 10.165, 7.562], [1.529, 9.451, 10.397], [10.099, 10.077, 12.194], [4.047, 4.688, 8.789], [1.264, 8.144, 6.475], [5.156, 1.198, 8.095], [0.493, 4.634, 6.375], [6.254, 7.704, 9.896], [6.315, 0.889, 11.758], [9.503, 1.432, 10.354], [9.471, 5.82, 8.122], [0.996, 1.225, 6.305], [10.416, 8.448, 5.572], [5.046, 1.282, 12.721], [2.024, 6.709, 6.229], [6.22, 2.295, 5.967], [6.49, 9.203, 6.514], [7.465, 2.416, 8.283], [5.609, 8.139, 7.369], [10.399, 6.88, 10.382], [2.268, 9.375, 6.188], [0.98, 3.165, 10.286], [5.518, 10.246, 5.779], [3.941, 5.249, 24.275], [5.307, 6.609, 18.436], [6.425, 10.498, 22.507], [7.9, 3.498, 23.894], [6.517, 4.874, 18.982], [8.234, 8.565, 19.77], [1.705, 4.146, 16.758], [1.175, 3.495, 22.508], [3.943, 8.747, 24.272], [6.422, 3.499, 22.512], [9.147, 3.507, 22.307], [3.943, 1.748, 24.272], [-0.184, 5.242, 20.661], [5.31, 5.249, 22.802], [3.9, 10.5, 22.315], [8.153, 10.446, 16.953], [3.155, 0.315, 19.213], [1.175, 6.995, 22.511], [1.501, 1.743, 24.322], [9.195, 1.75, 24.26], [7.889, 7.28, 16.0], [0.062, 5.245, 22.794], [0.039, 7.095, 18.211], [6.755, 8.749, 24.323], [1.5, 5.243, 24.324], [7.648, 3.315, 19.652], [9.796, 1.468, 15.2], [7.088, 0.541, 19.62], [10.095, 0.196, 16.68], [0.065, 8.744, 22.791], [3.896, 7.0, 22.316], [5.333, 10.183, 17.916], [2.543, 8.124, 19.691], [5.244, 5.168, 20.706], [4.939, 2.593, 14.643], [10.17, 10.631, 18.767], [8.851, 10.424, 20.232], [0.065, 1.744, 22.791], [6.756, 1.747, 24.322], [2.978, 7.306, 16.403], [6.867, 2.092, 15.134], [9.491, 3.456, 20.176], [4.052, 6.933, 20.094], [1.501, 8.746, 24.322], [1.319, 1.66, 16.873], [6.424, 6.998, 22.512], [1.178, 10.496, 22.506], [1.519, 9.754, 19.478], [0.097, 6.558, 15.36], [5.222, 8.682, 20.628], [9.194, 5.25, 24.268], [3.744, 3.582, 20.126], [9.195, 8.747, 24.263], [7.901, 6.996, 23.895], [3.895, 3.503, 22.317], [9.148, 6.999, 22.306], [6.753, 5.248, 24.325], [2.646, 3.494, 23.901], [7.901, 10.496, 23.892], [5.312, 1.747, 22.8], [9.151, 10.499, 22.306], [2.647, 10.494, 23.898], [4.637, 1.942, 16.448], [1.094, 7.696, 16.597], [4.942, 1.898, 20.696], [9.618, 7.066, 20.001], [2.647, 6.994, 23.901], [5.313, 8.748, 22.8], [5.039, 10.552, 19.945], [7.066, 4.251, 17.16], [0.049, 8.861, 20.696], [8.417, 2.753, 14.092], [1.472, 9.541, 17.495], [8.146, 6.078, 19.022], [9.088, 7.886, 14.211], [9.158, 5.332, 16.8], [4.911, 3.622, 18.528], [7.842, 5.36, 11.491], [9.602, 4.026, 14.926], [0.073, 9.176, 15.48], [2.105, 2.849, 19.191], [1.103, 2.85, 14.744], [6.2, 9.851, 11.328], [3.204, 1.474, 14.203], [3.786, 5.26, 16.946], [6.721, 1.858, 17.513], [-0.374, 1.683, 20.73], [7.0, 8.412, 17.809], [3.415, 10.573, 16.718], [10.181, 3.336, 18.229], [3.001, 5.366, 19.438], [4.189, 4.309, 14.915]]}, "notes_on_the_results": {"known_limit": "Where our DFT code holds a lanthanide's 4f shell in the core, it uses pslibrary's PAW files with an added f projector. That projector was set by agreement with VASP, so a repeat in VASP isn't wholly independent. "}, "run_times": ["melt and quench of 2 cells with the learned potential PET-MAD, 64 runs (164 atoms): 2,078 to 4,706 s each on 4 vCPUs (AMD EPYC, Intel Xeon).", "r²SCAN relaxation in our DFT code, 128 runs (164 atoms): 149 to 1,070 s each on 16 vCPUs (AMD EPYC, Intel Xeon).", "HSE06 single point in our DFT code, 4 runs (164 atoms): 526 to 915 s each on 16 vCPUs (AMD EPYC, Intel Xeon)."]}